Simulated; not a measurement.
{"material": "amorphous Ge₁₄Te₇₃Se₁₃", "nominal_atomic_percent": {"Ge": 14.0, "Se": 13.0, "Te": 73.0}, "how_its_cells_were_made": "A learned potential (a NEP) cooled 6 melts of about 100 atoms (starting temperature 1200 K) at 0.7 K/ps, under 0.3 GPa, and another, PET-MAD, annealed them. VASP, in r²SCAN+rVV10 without spin, then relaxed each glass's atoms and volume at 0 K. The melts were cooled under a load, which was chosen to bring six trial glasses near their measured densities. So fast a quench leaves more disorder than a real glass has, and the composition may really crystallise or unmix.", "cell": "Number 4 of 6. One cell's values scatter about the glass's.", "atoms_in_the_cell": {"Ge": 14, "Se": 13, "Te": 73}, "structure": {"method": "A learned potential's quench, last relaxed in r²SCAN+rVV10 by our DFT code.", "cubic_cell_side_angstrom": 15.111, "positions_angstrom": {"Ge": [[12.6, 4.71, 5.79], [14.88, 7.11, 13.73], [14.58, 6.94, 8.01], [3.97, 13.11, 14.16], [1.62, 12.2, 14.38], [11.12, 7.57, 8.19], [13.56, 10.69, 6.51], [1.49, 0.89, 13.46], [0.15, 1.46, 1.77], [3.65, 11.95, 3.05], [3.12, 8.54, 13.08], [1.54, 8.89, 1.44], [0.91, 14.46, 4.4], [0.6, 2.96, 5.75]], "Se": [[13.21, 5.51, 13.27], [8.98, 4.39, 11.3], [12.83, 6.83, 9.64], [3.62, 9.04, 0.25], [13.7, 2.99, 7.05], [0.19, 13.99, 13.64], [1.92, 15.05, 2.32], [13.79, 14.95, 4.51], [0.09, 7.06, 0.98], [11.36, 9.76, 7.3], [3.47, 3.7, 3.63], [13.98, 6.64, 5.71], [0.68, 2.63, 14.88]], "Te": [[13.76, 14.27, 8.38], [5.87, 12.37, 0.69], [6.83, 10.1, 13.44], [12.61, 4.95, 0.69], [12.32, 1.08, 14.17], [5.79, 3.63, 0.82], [9.73, 13.91, 1.82], [8.46, 6.49, 13.77], [2.39, 12.66, 7.57], [6.11, 4.88, 13.51], [0.29, 11.2, 1.31], [10.49, 0.23, 4.54], [7.28, 8.28, 0.42], [9.03, 7.68, 9.86], [10.64, 10.37, 11.2], [9.41, 3.28, 3.96], [0.21, 3.67, 3.24], [9.86, 2.26, 7.97], [11.81, 11.74, 3.01], [5.9, 6.96, 7.38], [5.14, 13.64, 4.61], [2.3, 4.83, 6.48], [10.54, 7.09, 2.86], [8.2, 0.56, 6.02], [5.33, 0.49, 10.17], [4.56, 12.16, 11.81], [14.14, 9.46, 12.83], [1.52, 11.92, 4.96], [1.21, 2.07, 11.07], [8.0, 10.59, 3.26], [9.32, 14.85, 9.03], [9.62, 12.34, 14.61], [7.02, 3.53, 8.97], [4.1, 5.57, 2.05], [11.15, 3.23, 10.46], [10.28, 5.53, 6.7], [3.36, 8.18, 7.29], [8.05, 12.26, 5.45], [4.09, 2.95, 11.79], [5.37, 8.39, 11.79], [4.79, 9.56, 3.68], [4.45, 10.81, 8.1], [8.05, 11.85, 10.18], [8.02, 2.19, 12.71], [6.8, 5.91, 4.91], [6.17, 14.68, 2.3], [2.33, 8.21, 3.84], [10.92, 12.63, 5.59], [12.16, 12.55, 12.06], [7.89, 14.24, 13.01], [10.69, 3.17, 14.87], [5.25, 1.91, 7.49], [3.94, 0.57, 14.33], [1.57, 10.55, 12.16], [10.08, 0.54, 11.7], [4.77, 4.95, 9.99], [5.77, 3.21, 4.87], [1.2, 5.24, 8.94], [8.87, 8.34, 4.68], [2.03, 0.83, 6.26], [12.15, 3.47, 3.49], [2.98, 14.15, 10.65], [11.11, 8.57, 13.32], [7.54, 9.52, 8.45], [13.44, 9.63, 3.98], [1.97, 6.3, 12.61], [13.65, 1.1, 10.32], [8.62, 5.28, 2.03], [6.21, 13.24, 8.46], [11.12, 10.04, 0.62], [14.01, 12.09, 10.03], [12.98, 0.12, 1.66], [0.43, 9.34, 7.87]]}}, "density": {"method": "The volume that VASP's r²SCAN+rVV10 gave after the learned potential's quench.", "known_error": "It was about 4% under the measured density in 32 chalcogenide glasses and films.", "g_per_cm3": 5.47}, "thermal_conductivity": {"method": "Calculated by the harmonic theory of Allen and Feldman, in r²SCAN+rVV10 without spin, by our plane-wave PAW DFT code. That relaxed the cell's atoms again at its volume, to 0.003 eV/Å, and found its force constants by perturbation theory, at 300 eV and Γ. They were interpolated to 4×4×4 wavevectors. The long-ranged forces of the Born charges are left out in this cell, where the filled and empty levels at that k-point, which may be a defect's, lie within 0.5 eV, and the levels there are smeared by 0.05 eV. A mode's diffusivity sums its couplings to the others by the heat flux, and we gave that sum's delta function a Gaussian's standard deviation of 0.27 meV, which is four spacings of the lower half of the modes. The modes have Bose–Einstein statistics, and the structure is frozen at every temperature. Anharmonicity, the long free paths of sound waves, any electrons' heat and a film's interfaces are left out.", "known_error": "It usually reads low, and it failed its check on changes. For about 35 chalcogenide glasses and films at room temperature, it gave a median of about 0.75 of the measured value, and 0.6 to 1.15 for eight in ten. Most bulk selenides read about 0.7, as did Ge₂Sb₂Te₅, the best-measured film, while one laboratory's films and two Te-rich glasses mostly read high. It followed the changes among bulk Ge–Ga–Se glasses, but among like tellurides it did worse than assuming none. Other temperatures are unchecked, and many such glasses soften or crystallise below 600 K.", "cautions": ["Some of these results are doubtful; see the notes after them."], "at_300_k_w_per_m_k": 0.132, "along_x_y_and_z_at_300_k_w_per_m_k": [0.148, 0.132, 0.116], "by_temperature_w_per_m_k": {"100 K": 0.125, "150 K": 0.129, "200 K": 0.131, "250 K": 0.132, "300 K": 0.132, "400 K": 0.132, "500 K": 0.133, "600 K": 0.133}, "notes_on_the_results": {"cautions": ["In this cell, some interpolated modes away from Γ are imaginary, and are left out."]}}, "run_times": ["r²SCAN+rVV10 relaxation, perturbation theory and Allen–Feldman sums in our DFT code (100 atoms): 3,701 s on 16 vCPUs (AMD EPYC)."]}